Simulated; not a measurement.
{"formula": "C11H11Fe2NO7S2", "space_group": "P-1", "property": "Mössbauer parameters", "of": {"nucleus": "57Fe"}, "method": {"name": "r²SCAN+rVV10", "program": "dft", "known_error": "In our tests its isomer shifts missed 37 measured ones by 0.07 mm/s on average, and its splittings were typically a quarter off, but far more in FeSi, FeP and FeSe and where d orbitals are nearly degenerate."}, "notes": ["The parameters are for atoms at rest. Velocities are for the γ ray of 14.41 keV. The splitting has the sign of eQVzz, for the excited level's tabulated quadrupole moment Q of +160 mb (Stone, IAEA, INDC(NDS)-0833, 2021). A site's number counts its element's sites in the structure's order.", "The isomer shift is against α-iron, at room temperature, from the density at the nucleus by a straight line that is fitted to the measured shifts of 37 sites.", "The remaining notes are on the crystal's structure and ground state.", "In a crystal of molecules, the gap in r²SCAN+rVV10 was typically 35 to 45% narrower than by G₀W₀ in our tests."], "values": {"sites": {"Fe1": {"isomer_shift_mm_per_s": -0.21, "quadrupole_splitting_mm_per_s": -0.63, "Vzz_1e21_V_per_m2": -3.68, "asymmetry": 0.35, "Vzz_axis": "at 12° to its shortest bond (to C)"}, "Fe2": {"isomer_shift_mm_per_s": -0.21, "quadrupole_splitting_mm_per_s": -0.72, "Vzz_1e21_V_per_m2": -4.3, "asymmetry": 0.22, "Vzz_axis": "at 69° to its shortest bond (to C)"}}, "mean_isomer_shift_mm_per_s": -0.21}, "structure": {"cell": {"a": 7.298, "b": 9.504, "c": 11.96, "alpha": 72.78, "beta": 77.31, "gamma": 86.24}, "sites": [["N", "2i", 0.2136, 0.3529, 0.282], ["H", "2i", 0.027, 0.3871, 0.4355], ["H", "2i", 0.0723, 0.6647, 0.7284], ["H", "2i", 0.1035, 0.3038, 0.1523], ["H", "2i", 0.1783, 0.1292, 0.3917], ["H", "2i", 0.2719, 0.3923, 0.4316], ["H", "2i", 0.3014, 0.1592, 0.242], ["H", "2i", 0.3182, 0.7128, 0.526], ["H", "2i", 0.2978, 0.9067, 0.5067], ["H", "2i", 0.42, 0.8384, 0.3867], ["H", "2i", 0.445, 0.7137, 0.696], ["H", "2i", 0.4565, 0.9086, 0.656], ["Fe", "2i", 0.0631, 0.2833, 0.7731], ["Fe", "2i", 0.2742, 0.6992, 0.1272], ["C", "2i", 0.0671, 0.1308, 0.7155], ["C", "2i", 0.0683, 0.3688, 0.2156], ["C", "2i", 0.1425, 0.1794, 0.9024], ["C", "2i", 0.166, 0.4207, 0.377], ["C", "2i", 0.2688, 0.3763, 0.6831], ["C", "2i", 0.27, 0.7859, 0.9754], ["C", "2i", 0.2818, 0.201, 0.3195], ["C", "2i", 0.3728, 0.8529, 0.1456], ["C", "2i", 0.3897, 0.8192, 0.4833], ["C", "2i", 0.4676, 0.1901, 0.3584], ["C", "2i", 0.4741, 0.5858, 0.1119], ["O", "2i", 0.0619, 0.0333, 0.6783], ["O", "2i", 0.1857, 0.1163, 0.9907], ["O", "2i", 0.2575, 0.8388, 0.8779], ["O", "2i", 0.4022, 0.4411, 0.6275], ["O", "2i", 0.3928, 0.4841, 0.9004], ["O", "2i", 0.4352, 0.9529, 0.1591], ["O", "2i", 0.437, 0.1817, 0.4818], ["S", "2i", 0.0439, 0.5574, 0.1214], ["S", "2i", 0.1647, 0.6226, 0.3266]], "relaxed_in": "r²SCAN+rVV10", "starting_structure": "a measured one from the Crystallography Open Database"}, "ground_state": {"method": "r²SCAN+rVV10", "program": "dft", "energy_above_hull_meV_per_atom": 298, "magnetic_order": "none"}, "notes_on_the_results": {"notes": ["By Löwdin's projections, Fe1's d orbitals hold 6.91 electrons, and dxy + dx²−y² − (dxz + dyz)/2 − dz² is −0.13, with z along the axis of Vzz; Fe2's d orbitals hold 6.91 electrons, and dxy + dx²−y² − (dxz + dyz)/2 − dz² is −0.14, with z along the axis of Vzz. These counts move charge from anions to cations, so they compare only between sites with like neighbours, and to about 0.03 electron. A positive imbalance makes Vzz more positive, but uneven p orbitals, which aren't counted, often outweigh it.", "The remaining notes are on the crystal's structure and ground state.", "Its volume ends 6% smaller than in the measured structure from which it began. The calculation leaves out thermal and zero-point expansion."]}, "run_times": {"this_property": ["r²SCAN+rVV10 single point with electric field gradients (68 atoms, 60 k-points): 65 s on 16 vCPUs (Intel Xeon).", "r²SCAN+rVV10 single point (68 atoms, 60 k-points): 2.2 min on 16 vCPUs (Intel Xeon).", "Together these used 53 vCPU-minutes."]}}